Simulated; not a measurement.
{"formula": "C24H38N6O4P2PdS4", "space_group": "P-1", "property": "spin–orbit splittings at the band edges", "method": {"name": "r²SCAN with spin–orbit coupling", "program": "dft", "known_error": "In our tests on 11 semiconductors with no atom heavier than tellurium, r²SCAN's split-off energies were typically 5% under the measured ones (in Carrier and Wei, arXiv:cond-mat/0403409), while its gaps are usually too narrow, and its spin splittings have had only one test against measurement (Sakano et al., arXiv:1205.3005)."}, "notes": ["The bands, and so the gap, were made self-consistent with spin–orbit coupling, with no atom moved.", "The crystal has an inversion, which with time reversal keeps every level twofold, so no band's spins are split.", "Coordinates of k are in the reciprocal axes of the conventional cell.", "The remaining notes are on the crystal's structure and ground state.", "In a crystal of molecules, the gap in r²SCAN+rVV10 was typically 35 to 45% narrower than by G₀W₀ in our tests."], "caution": "The crystal's structure or ground state is in some doubt; see the notes after the results.", "structure": {"cell": {"a": 8.084, "b": 10.255, "c": 10.874, "alpha": 109.97, "beta": 93.15, "gamma": 106.82}, "sites": [["N", "2i", 0.1458, 0.3583, 0.4246], ["N", "2i", 0.2034, 0.5413, 0.6289], ["N", "2i", 0.2288, 0.151, 0.3447], ["H", "2i", 0.0585, 0.6631, 0.3317], ["H", "2i", 0.1005, 0.5365, 0.1904], ["H", "2i", 0.0548, 0.4047, 0.4083], ["H", "2i", 0.132, 0.7204, 0.0781], ["H", "2i", 0.18, 0.3015, 0.9578], ["H", "2i", 0.1681, 0.8385, 0.5862], ["H", "2i", 0.1617, 0.4688, 0.9549], ["H", "2i", 0.2663, 0.7081, 0.2821], ["H", "2i", 0.2112, 0.3463, 0.8144], ["H", "2i", 0.224, 0.0813, 0.7849], ["H", "2i", 0.2595, 0.7115, 0.8094], ["H", "2i", 0.3235, 0.9274, 0.5072], ["H", "2i", 0.3455, 0.7752, 0.5418], ["H", "2i", 0.3755, 0.5257, 0.2624], ["H", "2i", 0.4062, 0.9224, 0.7831], ["H", "2i", 0.3684, 0.1693, 0.6991], ["H", "2i", 0.4352, 0.312, 0.518], ["H", "2i", 0.4432, 0.1883, 0.8635], ["H", "2i", 0.4631, 0.3182, 0.1139], ["Pd", "1a", 0, 0, 0], ["C", "2i", 0.0575, 0.7205, 0.1594], ["C", "2i", 0.126, 0.6534, 0.2464], ["C", "2i", 0.1454, 0.2345, 0.3228], ["C", "2i", 0.1361, 0.3528, 0.8953], ["C", "2i", 0.2529, 0.4323, 0.5489], ["C", "2i", 0.3067, 0.8732, 0.5784], ["C", "2i", 0.3048, 0.6255, 0.7471], ["C", "2i", 0.3595, 0.1128, 0.7688], ["C", "2i", 0.4024, 0.4022, 0.5853], ["C", "2i", 0.4123, 0.9776, 0.7126], ["C", "2i", 0.4578, 0.6073, 0.7908], ["C", "2i", 0.4942, 0.5074, 0.2923], ["P", "2i", 0.2471, 1.0033, 0.2406], ["O", "2i", 0.0823, 0.8751, 0.2401], ["O", "2i", 0.4035, 0.9723, 0.3041], ["S", "2i", 0.0225, 0.2124, 0.1763], ["S", "2i", 0.2826, 0.997, 0.0577]], "relaxed_in": "r²SCAN+rVV10", "starting_structure": "a measured one from the Crystallography Open Database"}, "values": {"r²SCAN_gap_without_the_coupling_eV": 2.34, "r²SCAN_gap_with_the_coupling_eV": 2.33, "valence_top_at": "zone-boundary point k = (0.5, 0, −0.5)", "conduction_bottom_at": "near k = (0, 0.08, 0.46)", "valence_spin_splitting_meV": 0, "valence_spin_splitting_coefficient_α_eV_Å": 0, "conduction_spin_splitting_meV": 0, "conduction_spin_splitting_coefficient_α_eV_Å": 0}, "ground_state": {"method": "r²SCAN+rVV10", "program": "dft", "energy_above_hull_meV_per_atom": 162, "magnetic_order": "none"}, "notes_on_the_results": {"notes": ["Without the coupling, neither edge is a threefold level that lies clear of the other bands, so no split-off energy is given.", "The remaining notes are on the crystal's structure and ground state.", "Its cell's c ends 7% shorter than in the measured structure from which it began. The calculation leaves out thermal and zero-point expansion."]}, "run_times": {"this_property": ["r²SCAN single point, 2 runs (79 atoms): 17 s (12 k-points) and 67 s (60 k-points) on 16 vCPUs (Intel Xeon).", "r²SCAN single point with band energies, 2 runs (79 atoms, 12 k-points): 53 s (bands at 38 k-points) and 71 s (bands at 70 k-points) on 16 vCPUs (Intel Xeon).", "r²SCAN+SOC single point with band energies (79 atoms, 12 k-points, with a search for the band edges over many further k-points): 55 s on 16 vCPUs (Intel Xeon).", "Together these used 70 vCPU-minutes."]}}